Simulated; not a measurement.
{"material": "P-42₁c Pd₄S(100) on P6₃/mmc Pt₂B(0001)", "family": "joints between two conductors", "design": {"substrate": "Pt2B", "film": "Pd4S", "fit": 1}, "method": "One abrupt interface between two stoichiometric slabs in vacuum, at 0 K, with the film strained to the substrate. Indices are on the axes of each space group's standard setting. Each crystal was relaxed beforehand in r²SCAN+rVV10 in VASP. The learned potential PET-MAD ranked its faces and endings, and with D3 chose the arrangement, and but for magnetic metals and some other magnets set the film's thinning and inner displacements and each slab's far face, which DFT holds as they are. r²SCAN+rVV10 in our DFT code (PAW, 480 eV, dipole correction) relaxed up to 6 Å on each side of the interface, and the same atoms of each slab alone, for up to three pairs of endings. The values are those of the pair with the highest work of separation less the cost of its two cuts, which is the potential's less what the bare slabs gain in DFT.", "check_against_measurements": {"summary": "The works were compared with published values for 30 pairs. The 6 pairs of solid elements, whose values rest on estimated surface energies, were 0.27 J/m² off (root mean square), but the 24 of a metal on a carbide, nitride or boride, mostly measured as liquid drops and then raised by 28% (the median by which the solid metals' calculated surface energies exceed their liquids' measured surface tensions), were 1.3 J/m² too high on average, and their differences hardly beat predicting none (1.15 against 1.26 J/m²). The work functions of 41 faces, nearly all of elements, were 0.31 eV off, and 0.11 eV too low on average. Works between other compounds, and the distance, are unchecked. About a fifth of the library was added after this comparison: most of its magnets, ordered alloys and semimetals, every crystal of over 24 atoms, and those with Pr, Nd or a noble gas.", "properties": {"work of separation": {"bar": "missed, with an error in a change of 1.18 J/m², against a bar of 0.45 and 1.44 for predicting no change", "least_change_taken_as_resolved": "1.45 J/m²"}, "contact potential": {"bar": "missed, with an error in a change of 0.41 eV, against a bar of 0.30 and 0.82 for predicting no change", "least_change_taken_as_resolved": "0.45 eV"}}}, "warnings": ["Nothing tests how far the two crystals would react in time, or whether this interface could be grown. Other faces, endings or oxygen contents can give very different values."], "caution": "Some of these results are doubtful; see the notes after them.", "substrate": {"formula": "Pt2B", "space_group": "P6_3/mmc", "lattice_lengths_A": [2.923, 2.923, 10.326], "face": "(0001)", "cells_in_the_ending": 1, "outer_planes_before_relaxing": "Pt, B at 1.4 Å, Pt at 2.8 Å", "on_the_relaxed_bare_face": "each element's outermost atom lies at a depth of 0.0 Å for Pt and 1.4 Å for B", "bare_work_function_eV": 5.42}, "film": {"formula": "Pd4S", "space_group": "P-42_1c", "lattice_lengths_A": [5.136, 5.136, 5.599], "face": "(100)", "cells_in_the_ending": 1, "outer_planes_before_relaxing": "Pd, Pd₂ at 0.5 Å, Pd at 1.1 Å, S at 1.8 Å", "on_the_relaxed_bare_face": "each element's outermost atom lies at a depth of 0.0 Å for Pd and 1.2 Å for S", "note": "The lattice lengths are the unstrained crystal's, and the bare levels the strained film's.", "bare_work_function_eV": 4.94}, "fit": "1 cell of Pd₄S(100) on 4 of Pt₂B(0001), with [010] along [1-100], in 29.6 Å² and 61 atoms; the film is strained by +4.4% and −1.4% in the plane and −1.5% along its normal", "values": {"work_of_separation_J_per_m2": 3.65, "shortest_distance_across_A": 2.73, "contact_potential_eV": -0.48}, "standard_errors": {}, "definitions": {"work_of_separation_J_per_m2": "The energy to part the interface into two relaxed slabs, with the film still strained.", "shortest_distance_across_A": "The shortest distance between an atom of the substrate and one of the film.", "contact_potential_eV": "The film's work function less the substrate's, on the bare faces that join."}, "search": ["the learned potential PET-MAD, with D3's dispersion, relaxed 32 placings of 2 pairs of endings, and has a work of separation of 3.57 J/m² for this one", "Pt₂B ends, before relaxing and in one cell of its face, in Pt, B at 1.4 Å, Pt at 2.8 Å", "Pd₄S ends, before relaxing and in one cell of its face, in Pd, Pd₂ at 0.5 Å, Pd at 1.1 Å, S at 1.8 Å"], "other_endings": ["in the same DFT with Pd₄S ending in S, Pd at 0.8 Å, Pd₂ at 1.3 Å, Pd at 1.8 Å, which ranks 1.09 J/m² behind: contact potential −0.04 eV and work of separation 2.53 J/m², with a bare work function of 5.38 eV for Pd₄S and S–Pt nearest across (its joined cell's furthest atom, of S, moved 0.62 Å; less sure, for a slab that may have changed form)"], "bonding": "shortest distance across 2.73 Å (Pd–Pt, the film's atom first); contacts within 1.17 times their covalent radii and 0.7 Å of both atoms' shortest: Pd–Pt 40.5 per nm² at 2.73–2.95 Å", "structure": {"cell_A": [[0.0, 5.063, 0.0], [-5.847, 0.0, 0.0], [0.0, 0.0, 40.32]], "symbols": "Pt B Pt Pt B Pt Pt B Pt Pt B Pt Pt B Pt Pt B Pt Pt B Pt Pt B Pt Pt B Pt Pt B Pt Pt B Pt Pt B Pt S Pd Pd Pd Pd S Pd Pd Pd Pd S Pd Pd Pd Pd S Pd Pd Pd Pd S Pd Pd Pd Pd", "substrate_atoms": 36, "positions_from_the_learned_potential_A": [[-2.92, 1.68, 6.84], [-1.46, 0.84, 8.18], [-2.92, 1.69, 9.63], [-1.46, 0.84, 12.0], [-2.92, 1.69, 13.39], [-1.46, 0.84, 14.78], [-2.92, 1.69, 17.13], [-1.44, 0.87, 18.52], [-2.91, 1.65, 19.89], [-4.38, 4.21, 6.84], [-2.92, 3.37, 8.18], [-4.38, 4.22, 9.63], [-2.92, 3.38, 12.0], [-4.38, 4.22, 13.39], [-2.92, 3.38, 14.78], [-4.37, 4.22, 17.14], [-2.91, 3.36, 18.54], [-4.39, 4.22, 19.89], [-5.84, 1.68, 6.84], [-4.38, 0.84, 8.18], [-5.84, 1.69, 9.63], [-4.38, 0.84, 12.0], [-0.0, 1.69, 13.39], [-4.38, 0.84, 14.78], [-5.83, 1.69, 17.14], [-4.39, 0.85, 18.54], [-5.84, 1.69, 19.93], [-1.46, 4.21, 6.84], [-5.84, 3.37, 8.18], [-1.46, 4.22, 9.63], [-0.0, 3.38, 12.0], [-1.46, 4.22, 13.39], [-0.0, 3.38, 14.78], [-1.45, 4.22, 17.14], [-5.84, 3.36, 18.52], [-1.44, 4.23, 19.88], [-3.76, 2.53, 33.48], [-1.88, 1.42, 32.58], [-4.75, 0.76, 32.42], [-5.65, 3.28, 32.25], [-2.77, 3.95, 31.97], [-0.79, 5.03, 31.17], [-3.18, 1.72, 30.27], [-0.26, 1.84, 29.88], [-4.75, 4.42, 29.73], [-1.88, 4.17, 29.33], [-4.04, 2.69, 28.45], [-2.03, 1.36, 27.78], [-4.95, 0.94, 27.35], [-0.2, 3.48, 27.2], [-3.05, 3.92, 26.83], [-1.06, 0.21, 26.1], [-3.09, 1.63, 25.19], [-0.33, 1.89, 24.69], [-4.83, 4.48, 24.73], [-1.9, 4.23, 24.32], [-4.28, 2.6, 23.56], [-1.42, 0.87, 22.2], [-4.32, 0.74, 22.26], [-0.07, 3.42, 22.2], [-2.84, 3.38, 22.04]], "relaxed_positions_A": [[-2.92, 1.68, 6.84], [-1.46, 0.84, 8.18], [-2.92, 1.69, 9.63], [-1.46, 0.84, 12.0], [-2.92, 1.69, 13.39], [-1.46, 0.84, 14.78], [-2.91, 1.69, 17.16], [-1.43, 0.87, 18.54], [-2.9, 1.65, 19.92], [-4.38, 4.21, 6.84], [-2.92, 3.37, 8.18], [-4.38, 4.22, 9.63], [-2.92, 3.38, 12.0], [-4.38, 4.22, 13.39], [-2.92, 3.38, 14.78], [-4.36, 4.21, 17.16], [-2.9, 3.37, 18.55], [-4.38, 4.21, 19.91], [-5.84, 1.68, 6.84], [-4.38, 0.84, 8.18], [-5.84, 1.69, 9.63], [-4.38, 0.84, 12.0], [0.0, 1.69, 13.39], [-4.38, 0.84, 14.78], [-5.82, 1.69, 17.16], [-4.38, 0.84, 18.56], [-5.84, 1.7, 19.95], [-1.46, 4.21, 6.84], [-5.84, 3.37, 8.18], [-1.46, 4.22, 9.63], [0.0, 3.38, 12.0], [-1.46, 4.22, 13.39], [0.0, 3.38, 14.78], [-1.45, 4.23, 17.16], [-5.84, 3.37, 18.53], [-1.43, 4.24, 19.91], [-3.76, 2.52, 33.51], [-1.88, 1.41, 32.61], [-4.75, 0.75, 32.44], [-5.65, 3.27, 32.28], [-2.77, 3.94, 31.99], [-0.8, 5.03, 31.19], [-3.19, 1.72, 30.29], [-0.26, 1.84, 29.9], [-4.76, 4.42, 29.76], [-1.88, 4.16, 29.35], [-4.05, 2.68, 28.47], [-2.03, 1.36, 27.8], [-4.95, 0.93, 27.37], [-0.2, 3.47, 27.22], [-3.09, 3.91, 26.83], [-1.04, 0.22, 26.12], [-3.1, 1.6, 25.23], [-0.35, 1.95, 24.73], [-4.87, 4.53, 24.73], [-1.93, 4.23, 24.36], [-4.28, 2.61, 23.61], [-1.4, 0.86, 22.24], [-4.31, 0.76, 22.29], [-0.07, 3.43, 22.23], [-2.85, 3.38, 22.08]], "largest_force_eV_per_A": 0.012}, "notes_on_the_results": {"warnings": ["In the joined cell, through much of the slab of Pd₄S, some distances between neighbours have changed by about 0.3 Å beyond any strain, so it may no longer have the structure that is named."]}, "run_times": ["structure search with the learned potential PET-MAD and D3 (61 atoms): 92 s on 16 vCPUs (AMD EPYC).", "r²SCAN+rVV10 relaxation of a slab in our DFT code, 5 runs (25 to 61 atoms): 38 to 149 s each on 16 vCPUs (AMD EPYC).", "r²SCAN+rVV10 single point of a slab in our DFT code, 5 runs (25 to 61 atoms): 34 to 121 s each on 16 vCPUs (AMD EPYC, Intel Xeon)."]}